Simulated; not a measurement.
{"guest": "As", "face": "Ru(10-15)", "about": "As in place of Ru, from the face inwards. That bears on whether it gathers at the face of a growing film of Ru, or is buried in it. The face was cut from the crystal with a = 2.71, c = 4.28 Å. It has narrow (0001) terraces, between steps of both close-packed sorts.", "method": "Plane-wave PAW DFT in VASP 6.6.1, with its usual datasets at 450 eV. rev-vdW-DF2 made the structures, from the proposals of the learned potential PET-MAD. RPBE, BEEF-vdW and r²SCAN+rVV10 are single points on those, with all lengths scaled to each one's own lattice. The face is an ideal one, in a small cell with no other defect, and energies are electronic unless they say otherwise. The slab is Ru78, 9.6 Å thick with its lowest 21 atoms held, in a cell of 1.01 nm² by 23.3 Å. Its k-mesh is 2×3 shifted for structures and 3×4 shifted for energies, which are extrapolated from a Gaussian smearing of 0.2 eV, and have a dipole correction. The slab's runs have no spin, and each state was tested for a magnet from one start in rev-vdW-DF2. Against rev-vdW-DF2's, lengths are +0.9% in RPBE, +0.8% in BEEF-vdW, -0.3% in r²SCAN+rVV10. The guest is counted from AsH3 less 3/2 H2, in the gas, and the atom that it replaces from solid Ru.", "search": "One Ru atom was replaced in each of 4 of its planes. At each site, PET-MAD relaxed 32 starts up to 1.5 Å off the site, and DFT the lowest one or two that stayed within 2.4 Å of it and left the other atoms on theirs. Any structure in which whole planes of the film had slid was set aside, even if lower, since these values are for the unfaulted film. The guest may be lower between the atoms, on top of the face, or where a neighbour has filled the site, none of which is sought here, and nor is any barrier.", "known_errors": ["Our check against measurements, mostly quoted ones, had only lone atoms in pure metals, with no halogen and only two on a lattice site. It added the interstitials' zero-point energies. For the deepest H's energy against the enthalpy of solution in the bulk, in 14 cases (H), rev-vdW-DF2 was off by a mean 0.11 eV (24% of their mean size), and by 21% in the changes between them, which met our mark. The first figure is 42% in RPBE, 52% in BEEF-vdW and 23% in r²SCAN+rVV10. For the face's state against the deepest, beside the enthalpy of segregation, in 15 cases (C, S, Si and H), rev-vdW-DF2 was off by a mean 0.29 eV (23% of their mean size), and by 56% in the changes between them, which missed our mark. The first figure is 25% in RPBE, 25% in BEEF-vdW and 30% in r²SCAN+rVV10. Those on a lattice site were off by 0.70 eV (50%) and 0.75 eV (79%), against measurements that we had marked beforehand as weak.", "In random samples, the differences between a case's states and tops moved by a mean 0.01 eV (1% of their mean size) and at most 0.10 eV, in 174 cases, with two more k-points each way in rev-vdW-DF2. Lone atoms' formation energies then moved by a mean 0.01 eV (1% of their mean size) and at most 0.14 eV, in 171 cases. The Bader charges' grid wasn't tested.", "Our DFT code, a second code with its own datasets, differed on the energies between states and tops by a mean 0.02 eV (1% of their mean size) and at most 0.14 eV, in 122 cases, and in r²SCAN+rVV10 by a mean 0.02 eV (1% of their mean size) and at most 0.15 eV, in 122 cases. It didn't repeat the formation energies.", "On lattice sites, a larger slab moved those differences in rev-vdW-DF2 by a mean 0.11 eV (13% of their mean size) and at most 0.53 eV, in 18 cases, and the formation energies by a mean 0.09 eV (5% of their mean size) and at most 0.59 eV, in 20 cases.", "Between the atoms, a larger slab moved those differences in rev-vdW-DF2 by a mean 0.08 eV (4% of their mean size) and at most 0.37 eV, in 9 cases, and the formation energies by a mean 0.05 eV (4% of their mean size) and at most 0.20 eV, in 9 cases.", "With three times the starts, on the same potential, 1 of 119 states and 1 of 15 tops were new or over 0.05 eV lower."], "sites": [{"site_under_the_outermost_atoms_Å": 0.0, "the_guest_lies": "in the site", "formation_energy_eV": {"rev-vdW-DF2": -3.21, "RPBE": -2.61, "BEEF-vdW": -2.97, "r²SCAN+rVV10": -3.25, "range": "0.64 eV, 21% of their mean size", "signs": "agree"}, "energy_over_that_at_3.9_Å_eV": {"rev-vdW-DF2": -3.2, "RPBE": -3.06, "BEEF-vdW": -3.02, "r²SCAN+rVV10": -3.4, "range": "0.38 eV, 12% of their mean size", "signs": "agree"}, "in_rev-vdW-DF2": {"move_off_the_site_Å": 0.06, "height_over_the_clean_face's_outermost_atoms_Å": 0.05, "nearest_neighbours_Å": {"Ru": [2.59, 2.67, 2.67, 2.69, 2.69, 2.76, 2.76]}, "bader_charge_e": -0.2, "largest_move_of_a_film_atom_Å": 0.1, "it_and_its_neighbours_Å": "As 0.00 0.00 0.05; Ru 0.64 0.07 -2.46; Ru -1.74 1.17 -1.61; Ru -1.45 -1.52 -1.61; Ru 2.29 -1.15 -0.76; Ru 1.99 1.62 -0.76; Ru 0.26 -2.75 0.02; Ru -0.34 2.74 0.02"}}, {"site_under_the_outermost_atoms_Å": 0.8, "the_guest_lies": "in the site", "formation_energy_eV": {"rev-vdW-DF2": -1.93, "RPBE": -1.39, "BEEF-vdW": -1.79, "r²SCAN+rVV10": -1.88, "range": "0.54 eV, 31% of their mean size", "signs": "agree"}, "energy_over_that_at_3.9_Å_eV": {"rev-vdW-DF2": -1.93, "RPBE": -1.84, "BEEF-vdW": -1.83, "r²SCAN+rVV10": -2.03, "range": "0.20 eV, 10% of their mean size", "signs": "agree"}, "in_rev-vdW-DF2": {"move_off_the_site_Å": 0.26, "height_over_the_clean_face's_outermost_atoms_Å": -0.6, "nearest_neighbours_Å": {"Ru": [2.63, 2.64, 2.66, 2.67, 2.68, 2.79, 2.8, 2.82, 2.82]}, "bader_charge_e": -0.1, "largest_move_of_a_film_atom_Å": 0.07, "it_and_its_neighbours_Å": "As 0.00 0.00 -0.60; Ru 2.20 -1.15 -1.48; Ru 1.90 1.60 -1.48; Ru 0.55 0.06 -3.20; Ru -2.38 1.09 -0.04; Ru -2.10 -1.57 -0.04; Ru 0.11 -2.78 -0.76; Ru -0.49 2.75 -0.76; Ru -1.46 -1.53 -2.46; Ru -1.76 1.18 -2.46"}}, {"site_under_the_outermost_atoms_Å": 2.3, "the_guest_lies": "in the site", "formation_energy_eV": {"rev-vdW-DF2": -0.35, "RPBE": 0.11, "BEEF-vdW": -0.32, "r²SCAN+rVV10": -0.27, "range": "0.46 eV, 175% of their mean size", "signs": "differ"}, "energy_over_that_at_3.9_Å_eV": {"rev-vdW-DF2": -0.35, "RPBE": -0.34, "BEEF-vdW": -0.36, "r²SCAN+rVV10": -0.42, "range": "0.08 eV, 22% of their mean size", "signs": "agree"}, "in_rev-vdW-DF2": {"move_off_the_site_Å": 0.07, "height_over_the_clean_face's_outermost_atoms_Å": -2.36, "nearest_neighbours_Å": {"Ru": [2.52, 2.53, 2.61, 2.61, 2.63, 2.63, 2.7, 2.71, 2.78, 2.79, 2.86, 2.86]}, "bader_charge_e": 0.08, "largest_move_of_a_film_atom_Å": 0.12, "it_and_its_neighbours_Å": "As 0.00 0.00 -2.36; Ru 0.10 -1.34 -0.23; Ru -0.20 1.32 -0.22; Ru -1.63 1.19 -4.02; Ru -1.34 -1.51 -4.02; Ru 2.16 0.23 -0.89; Ru 0.72 0.07 -4.89; Ru 2.04 1.61 -3.10; Ru 2.34 -1.14 -3.10; Ru -0.31 2.76 -2.31; Ru 0.29 -2.77 -2.31; Ru -2.13 -1.63 -1.38; Ru -2.44 1.13 -1.38"}}, {"site_under_the_outermost_atoms_Å": 3.9, "the_guest_lies": "in the site", "formation_energy_eV": {"rev-vdW-DF2": 0.0, "RPBE": 0.45, "BEEF-vdW": 0.04, "r²SCAN+rVV10": 0.15, "range": "0.45 eV, 281% of their mean size", "signs": "too near zero to tell"}, "in_rev-vdW-DF2": {"move_off_the_site_Å": 0.02, "height_over_the_clean_face's_outermost_atoms_Å": -3.87, "nearest_neighbours_Å": {"Ru": [2.66, 2.66, 2.68, 2.69, 2.69, 2.72, 2.73, 2.73, 2.74, 2.74, 2.77, 2.77]}, "bader_charge_e": -0.04, "largest_move_of_a_film_atom_Å": 0.07, "it_and_its_neighbours_Å": "As 0.00 0.00 -3.87; Ru -1.60 1.18 -5.63; Ru -1.31 -1.50 -5.63; Ru 2.22 0.24 -2.38; Ru -0.15 1.35 -1.55; Ru 0.15 -1.35 -1.54; Ru 0.74 0.08 -6.49; Ru -2.36 1.11 -3.08; Ru -2.07 -1.59 -3.08; Ru 2.07 1.60 -4.69; Ru 2.37 -1.12 -4.69; Ru 0.31 -2.75 -3.88; Ru -0.29 2.76 -3.88"}}], "run_times": ["rev-vdW-DF2 single points on a crystal at several volumes in VASP (2 atoms): 370 s on 16 vCPUs (AMD EPYC).", "RPBE single points on a crystal at several volumes in VASP (2 atoms): 45 s on 16 vCPUs (AMD EPYC).", "BEEF-vdW single points on a crystal at several volumes in VASP (2 atoms): 384 s on 16 vCPUs (AMD EPYC).", "r²SCAN+rVV10 single points on a crystal at several volumes in VASP (2 atoms): 132 s on 16 vCPUs (AMD EPYC).", "a search with the learned potential PET-MAD, 5 runs (78 atoms): 50 to 71 s each on 16 vCPUs (AMD EPYC).", "rev-vdW-DF2 relaxation of a slab in VASP, with the learned potential PET-MAD choosing the steps, 6 runs (78 atoms): 1,524 to 2,507 s each on 16 vCPUs (AMD EPYC, Intel Xeon).", "rev-vdW-DF2 single point on a slab in VASP, with Bader's charges by critic2, 5 runs (78 atoms): 1,018 to 1,515 s each on 16 vCPUs (AMD EPYC, Intel Xeon).", "RPBE, BEEF-vdW and r²SCAN+rVV10 single points on a slab in VASP, 5 runs (78 atoms): 6,108 to 10,623 s each on 16 vCPUs (AMD EPYC, Intel Xeon).", "rev-vdW-DF2 test for spin in VASP, 5 runs (78 atoms): 2,540 to 4,103 s each on 16 vCPUs (AMD EPYC, Intel Xeon).", "rev-vdW-DF2 relaxation of a molecule, and its single points in four functionals, in VASP, 2 runs (2 to 4 atoms): 132 to 254 s each on 16 vCPUs (AMD EPYC)."]}